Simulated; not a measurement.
{"formula": "KMo2O2(PO4)(P2O7)", "space_group": "C2/c", "property": "surface energy and band edges", "of": {"face": "(0 2 1)", "terminations": ["O (out of OP), with O at 0.62 Å, K at 0.73 Å, P (out of OP) at 1.49 Å and O at 1.61 Å beneath it as cut", "O (out of OP), with O at 0.62 Å, P (out of OP) at 1.49 Å and O at 1.61 Å beneath it as cut"]}, "method": {"name": "r²SCAN+U (U = 2.7 eV on Mo) on a slab", "program": "dft"}, "notes": ["The cut isn't flat, but goes round some atoms.", "The slab's two sides differ, so its energy and stress are their means, and any pair of numbers is in the order of the terminations.", "With a U, the d or f electrons at a face may have several states, and no other was sought.", "The slab is bare and stoichiometric. A learned potential (PET-OMat) chose its cut.", "The remaining notes are on the crystal's structure and ground state.", "The gap in r²SCAN+U may be too narrow, but a U on Mo or W can also open a gap in a crystal that is really a metal.", "r²SCAN+U can choose the wrong magnetic order, or give one to a crystal that really has none.", "A U can give moments to a compound with one d electron that really has none, as it does the metal SrVO₃, and VO₂, whose ions really pair."], "caution": "Some of these results are doubtful; see the notes after them.", "structure": {"cell": {"a": 10.799, "b": 14.078, "c": 8.886, "beta": 126.53}, "sites": [["K", "4c", 0.25, 0.25, 0], ["Mo", "8f", 0.2453, 0.0804, 0.671], ["P", "4e", 0, 0.9892, 0.25], ["P", "8f", 0.0572, 0.2955, 0.4391], ["O", "4e", 0, 0.2393, 0.25], ["O", "8f", 0.0522, 0.0515, 0.4188], ["O", "8f", 0.0872, 0.3429, 0.0986], ["O", "8f", 0.1255, 0.2258, 0.5965], ["O", "8f", 0.1337, 0.0746, 0.7926], ["O", "8f", 0.1713, 0.3701, 0.4655], ["O", "8f", 0.1748, 0.4732, 0.7698]], "relaxed_in": "r²SCAN+U (U = 2.7 eV on Mo)", "starting_structure": "a measured one from the Crystallography Open Database", "slab": {"atoms": 152, "thickness_A": 20.1, "surface_cell": {"a": 10.03, "b": 10.8, "gamma": 90.6}}}, "values": {"mean_surface_energy_J_per_m2": null, "ionisation_energy_eV": null, "electron_affinity_eV": null}, "ground_state": {"method": "r²SCAN+U", "program": "dft", "energy_above_hull_meV_per_atom": 0, "magnetic_order": "ferromagnetic", "kind_of_order_is_decided_in_this_method": false}, "notes_on_the_results": {"notes": ["Those differ slightly, which adds to the error of any difference between the runs, and can by itself fail a check.", "As cut, the slab has an electric field inside, from a polar cut or from charge that passes between its sides, and it wasn't relaxed. Another termination of this face needn't have one. Such a field tilts a slab's levels, and makes its energy depend on its thickness. So its figures are unreliable, and none is given as a value.", "The cut breaks 7.4 K–O (2.72 to 3.57 Å) and 3.7 Mo–O (1.99 to 2.30 Å) bonds per nm², besides 0.9 K–O (3.63 Å) contacts, for the two new faces together.", "The remaining notes are on the crystal's structure and ground state.", "The magnetic order is undecided, since the lowest states are too close to rank with confidence.", "The gap depends on the order: in r²SCAN+U and on the same k-points, another state, with opposed spins and no net moment, has a gap that is 0.13 eV wider."], "on_the_method": {"known_error": "None applies, since it gives no value."}}, "run_times": {"this_property": ["The learned potential PET-OMat, first guess at the structure, which DFT may not use (38 atoms): 10 s on 4 vCPUs (Intel Xeon).", "The learned potential PET-OMat, screening and relaxations of candidate slabs, 6 runs: from 9 s (at most 96 atoms) to 16 min (at most 200 atoms, 9 faces) on 16 vCPUs, summing to 39 min.", "r²SCAN+U relaxation in a fixed cell, 5 runs (spin-polarised): from 79 s (76 atoms, 4 k-points, cell with vacuum, 9 steps) to 13 min (114 atoms, 4 k-points, cell with vacuum, 12 steps) on 16 vCPUs, summing to 26 min.", "r²SCAN+U single point, 11 runs (spin-polarised): from 13 s (38 atoms, 20 k-points) to 5.7 min (114 atoms, 9 k-points, cell with vacuum) on 16 vCPUs, summing to 21 min.", "r²SCAN+U single point (152 atoms, 36 k-points, spin-polarised, cell with vacuum): 20 min on 32 vCPUs (AMD EPYC).", "r²SCAN+U single point with band energies, 2 runs (spin-polarised): 13 s (38 atoms, 16 k-points, bands at 1 k-point) and 4.7 min (114 atoms, 9 k-points, bands at 17 k-points, cell with vacuum) on 16 vCPUs.", "HSE06 single point with band energies (38 atoms, 16 k-points, bands at 3 k-points, spin-polarised): 96 s on 16 vCPUs (Intel Xeon).", "HSE06 single point with band energies (38 atoms, 16 k-points, bands at 3 k-points, spin-polarised): 65 s on 32 vCPUs (AMD EPYC).", "PBEsol+U single point, 2 runs (38 atoms, 4 k-points, spin-polarised): 12 to 16 s each on 4 vCPUs (AMD EPYC).", "PBEsol+U search for the lowest filling of the orbitals (38 atoms, 4 k-points, spin-polarised, light settings): 60 s on 4 vCPUs (AMD EPYC).", "HSE06 single point (76 atoms, 4 k-points, spin-polarised, cell with vacuum): 52 min on 32 vCPUs (Intel Xeon).", "r²SCAN+U single point, 3 runs (spin-polarised, cell with vacuum): from 13 min (152 atoms, 4 k-points) to 70 min (114 atoms, 9 k-points) on 32 vCPUs (AMD EPYC), summing to 2.2 h.", "r²SCAN+U single point, with its SCF unconverged (114 atoms, 9 k-points, spin-polarised, cell with vacuum): 40 min on 16 vCPUs (AMD EPYC).", "r²SCAN+U single point, with its SCF unconverged (114 atoms, 42 k-points, spin-polarised, cell with vacuum): 2.7 h on 32 vCPUs (Intel Xeon).", "r²SCAN+U single point, out of memory (114 atoms, 42 k-points, spin-polarised, cell with vacuum): 27 s on 32 vCPUs (Intel Xeon).", "Together these used 233 vCPU-hours.", "These runs were for 4 cuts of its faces together."]}}